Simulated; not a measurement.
{"formula": "RbGdS2", "space_group": "R-3m", "property": "surface energy and band edges", "of": {"face": "(1 0 -1 4)", "termination": "S, with RbGd at 0.22 Å beneath it as cut"}, "method": {"name": "r²SCAN+rVV10 on a slab, with HSE06 for the band edges that are marked so", "program": "dft", "known_error": "Magnets with a gap are untested, and on ten faces of other crystals ionisation energies were on average 0.8 eV too low in r²SCAN and 0.4 eV off in HSE06, and up to 1.7 and 1.1 too low."}, "notes": ["The slab was started in the crystal's magnetic order, and no other was tried at the face.", "The moments are sizes, for each element's outermost atoms, however deep those lie. Each is within a sphere whose radius is about 0.4 of its atom's shortest bond, so a change in that bond at the face changes the value by that alone.", "The cut breaks 5.5 Gd–S (2.79 Å) and 5.5 Rb–S (3.31 Å) bonds per nm², for the two new faces together.", "The slab's atoms weren't shaken in DFT, so any distortion that orders the orbitals at the face may have been missed. In our tests with a U on six faces whose ions have a choice of orbitals, shaking lowered two surface energies, by 12 and 23%.", "The slab is bare and stoichiometric. A learned potential (PET-OMat, with Tb for Gd) chose its cut and starting positions, from which r²SCAN+rVV10 relaxed it, with its middle held. A reconstruction may have been missed.", "The remaining notes are on the crystal's structure and ground state.", "The gap in r²SCAN+rVV10 is typically 20 to 30% too narrow, by our tests.", "r²SCAN+rVV10 can choose the wrong magnetic order, or give one to a crystal that really has none."], "structure": {"cell": {"a": 4.091, "c": 22.829}, "sites": [["Rb", "3a", 0, 0, 0], ["Gd", "3b", 0, 0, 0.5], ["S", "6c", 0, 0, 0.2318]], "relaxed_in": "r²SCAN+rVV10", "starting_structure": "a measured one from the Crystallography Open Database", "slab": {"atoms": 48, "thickness_A": 18.1, "surface_cell": {"a": 8.18, "b": 9.85, "gamma": 65.5}}}, "values": {"surface_energy_J_per_m2": 0.51, "ionisation_energy_eV": 4.89, "electron_affinity_eV": 2.26, "ionisation_energy_hse06_eV": 5.21, "electron_affinity_hse06_eV": 1.99, "gap_at_face_eV": 2.63, "tensile_surface_stress_averaged_over_directions_N_per_m": 0.5, "outer_atoms_move_out_from_slab_middle_A": {"S": -0.03}, "moment_within_spheres_of_topmost_atoms_μB": {"Gd": 6.96}, "their_moment_within_spheres_in_the_crystal_μB": {"Gd": 6.97}}, "ground_state": {"method": "r²SCAN+rVV10", "program": "dft", "energy_above_hull_meV_per_atom": 0, "magnetic_order": "antiferromagnetic"}, "run_times": {"this_property": ["The learned potential PET-OMat, first guess at the structure, which DFT may not use (8 atoms): 14 s on 4 vCPUs (AMD EPYC).", "The learned potential PET-OMat, screening and relaxations of candidate slabs, 3 runs (at most 96 atoms): from 27 s (1 face) to 2.4 min (13 faces) on 16 vCPUs, summing to 3.8 min.", "r²SCAN+rVV10 relaxation in a fixed cell, 6 runs (spin-polarised, cell with vacuum): from 29 s (32 atoms, 4 k-points, 4 steps) to 72 s (48 atoms, 6 k-points, 4 steps) on 16 vCPUs (AMD EPYC), summing to 5.0 min.", "r²SCAN+rVV10 single point, 11 runs (spin-polarised): from 14 s (16 atoms, 36 k-points) to 60 s (48 atoms, 9 k-points, cell with vacuum) on 16 vCPUs (AMD EPYC), summing to 5.4 min.", "r²SCAN+rVV10 single point (8 atoms, 72 k-points, spin-polarised): 22 s on 4 vCPUs (AMD EPYC).", "r²SCAN+rVV10 single point with band energies, 3 runs (48 atoms, 9 k-points, spin-polarised, cell with vacuum): from 91 s (bands at 17 k-points) to 2.4 min (bands at 20 k-points) on 16 vCPUs (AMD EPYC), summing to 5.8 min.", "r²SCAN+rVV10 single point with band energies (8 atoms, 36 k-points, bands at 1 k-point, spin-polarised): 12 s on 4 vCPUs (AMD EPYC).", "HSE06 single point with band energies (8 atoms, 36 k-points, bands at 1 k-point, spin-polarised): 21 s on 16 vCPUs (AMD EPYC).", "HSE06 single point, 3 runs (32 atoms, 4 k-points, spin-polarised, cell with vacuum): 98 s to 1.9 min each on 16 vCPUs (AMD EPYC), summing to 5.3 min.", "Together these used 6.9 vCPU-hours.", "These runs were for 3 cuts of its faces together."]}}